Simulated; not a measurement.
{"material": "amorphous Ta₀.₆Ti₀.₄O₁.₉₇N₀.₂₂ on 4H-SiC", "family": "amorphous insulators on GaN and silicon carbide", "design": {"channel": "4H-SiC", "host": "Ta", "guest": "Ti", "share": 0.4, "nitrogen": 0.1}, "what": "one periodic stack of amorphous Ta₀.₆Ti₀.₄O₁.₉₇N₀.₂₂ and 4H-SiC(0001), with two interfaces", "formula": "Ta18Ti12C120H24N8O69Si120", "method": "Quenched from the melt with the learned potential PET-MAD, and partly relaxed in r²SCAN with the channel's inner planes held. The barriers use this stack's line-up, HSE06 edges for the channel, and dielectric-dependent PBE0 edges for the vibrating glass. The channel is two mirrored halves, whose backs are capped with hydrogen and face each other across a gap.", "check_against_measurements": {"summary": "Barriers for holes were compared with 18 photoemission values from three groups, mostly of simple oxides on GaN. A change of insulator within one group's values was 0.63 eV off, against 1.03 eV for predicting no change, but among the metal oxides alone it was hardly better than predicting no change. Barriers for electrons failed the same check (1.6 eV off, no better than no change), and oxynitrides, the interface's own dipole and the other properties are unchecked.", "properties": {"barrier for holes": {"bar": "missed, with an error in a change of 0.63 eV, where 0.5 was allowed and predicting no change gives 1.03", "least_change_taken_as_resolved": "0.65 eV"}}, "failed": {"barrier for electrons": "an error in a change of 1.63 eV, against a bar of 0.50 and 1.60 for predicting no change"}}, "caveats": ["The hybrid's gaps of these glasses can miss those of real films by about 2 eV either way. Silica's is 9.9 eV against a measured 8.9 (Afanas'ev and Stesmans, 2000), and MgO's barriers on GaN are 2.3 eV for holes and 0.1 for electrons, against a measured 1.2 and 2.8 (Supardan and colleagues, 2019)."], "caution": "Some of these results are doubtful; see the notes after them.", "quench_ps": 13.8, "barriers_ev": {"electrons": -0.03, "holes": 1.464}, "r2scan_gap_at_one_k_point_ev": 1.317, "largest_force_left_ev_angstrom": 0.046, "structure_from_learned_potential": {"lattice_angstrom": [[9.228, 5.328, 0.0], [-9.228, 5.328, 0.0], [0.0, 0.0, 45.362]], "sites_fractional": [["Si", 0.9974, 0.5011, 0.6035], ["Si", 0.1666, 0.8369, 0.6042], ["Si", 0.0005, 0.0, 0.6047], ["Si", 0.1656, 0.3328, 0.603], ["Si", 0.3353, 0.6697, 0.6033], ["Si", 0.3324, 0.1684, 0.6058], ["Si", 0.498, 0.5016, 0.6037], ["Si", 0.6632, 0.8366, 0.605], ["Si", 0.4991, 0.0029, 0.6041], ["Si", 0.6674, 0.3394, 0.6034], ["Si", 0.8346, 0.669, 0.6033], ["Si", 0.8355, 0.1701, 0.6035], ["C", 0.1668, 0.6691, 0.591], ["C", 0.3333, 0.0029, 0.5905], ["C", 0.166, 0.167, 0.5906], ["C", 0.3312, 0.5006, 0.5897], ["C", 0.4995, 0.8371, 0.5897], ["C", 0.4983, 0.3345, 0.5905], ["C", 0.6665, 0.6698, 0.5911], ["C", 0.8333, 0.0008, 0.5911], ["C", 0.6669, 0.1697, 0.591], ["C", 0.8334, 0.5032, 0.5891], ["C", 0.0, 0.8351, 0.5899], ["C", 0.0014, 0.336, 0.5896], ["Si", 0.1667, 0.6672, 0.5489], ["Si", 0.3333, 0.0005, 0.5489], ["Si", 0.1666, 0.1665, 0.5488], ["Si", 0.3327, 0.4999, 0.5484], ["Si", 0.4999, 0.8341, 0.5485], ["Si", 0.4993, 0.3332, 0.5489], ["Si", 0.6667, 0.6673, 0.549], ["Si", 0.8333, 0.9998, 0.549], ["Si", 0.6665, 0.1671, 0.5489], ["Si", 0.8333, 0.5007, 0.5482], ["Si", 0.0, 0.8337, 0.5485], ["Si", 0.0004, 0.3338, 0.5483], ["C", 0.1667, 0.5, 0.5349], ["C", 0.3333, 0.8333, 0.5349], ["C", 0.1667, 1.0, 0.5349], ["C", 0.3333, 0.3333, 0.5349], ["C", 0.5, 0.6667, 0.5349], ["C", 0.5, 0.1667, 0.5349], ["C", 0.6667, 0.5, 0.5349], ["C", 0.8333, 0.8333, 0.5349], ["C", 0.6667, 1.0, 0.5349], ["C", 0.8333, 0.3333, 0.5349], ["C", 0.0, 0.6667, 0.5349], ["C", 0.0, 0.1667, 0.5349], ["Si", 0.1667, 0.5, 0.4931], ["Si", 0.3333, 0.8333, 0.4931], ["Si", 0.1667, 1.0, 0.4931], ["Si", 0.3333, 0.3333, 0.4931], ["Si", 0.5, 0.6667, 0.4931], ["Si", 0.5, 0.1667, 0.4931], ["Si", 0.6667, 0.5, 0.4931], ["Si", 0.8333, 0.8333, 0.4931], ["Si", 0.6667, 1.0, 0.4931], ["Si", 0.8333, 0.3333, 0.4931], ["Si", 0.0, 0.6667, 0.4931], ["Si", 0.0, 0.1667, 0.4931], ["C", 0.1667, 0.6667, 0.4792], ["C", 0.3333, 0.0, 0.4792], ["C", 0.1667, 0.1667, 0.4792], ["C", 0.3333, 0.5, 0.4792], ["C", 0.5, 0.8333, 0.4792], ["C", 0.5, 0.3333, 0.4792], ["C", 0.6667, 0.6667, 0.4792], ["C", 0.8333, 0.0, 0.4792], ["C", 0.6667, 0.1667, 0.4792], ["C", 0.8333, 0.5, 0.4792], ["C", 0.0, 0.8333, 0.4792], ["C", 0.0, 0.3333, 0.4792], ["Si", 0.1667, 0.6667, 0.4376], ["Si", 0.3333, 0.0, 0.4376], ["Si", 0.1667, 0.1667, 0.4376], ["Si", 0.3333, 0.5, 0.4376], ["Si", 0.5, 0.8333, 0.4376], ["Si", 0.5, 0.3333, 0.4376], ["Si", 0.6667, 0.6667, 0.4376], ["Si", 0.8333, 0.0, 0.4376], ["Si", 0.6667, 0.1667, 0.4376], ["Si", 0.8333, 0.5, 0.4376], ["Si", 0.0, 0.8333, 0.4376], ["Si", 0.0, 0.3333, 0.4376], ["C", 1.0, 0.5, 0.4238], ["C", 0.1667, 0.8333, 0.4238], ["C", 0.0, 0.0, 0.4238], ["C", 0.1667, 0.3333, 0.4238], ["C", 0.3333, 0.6667, 0.4238], ["C", 0.3333, 0.1667, 0.4238], ["C", 0.5, 0.5, 0.4238], ["C", 0.6667, 0.8333, 0.4238], ["C", 0.5, 1.0, 0.4238], ["C", 0.6667, 0.3333, 0.4238], ["C", 0.8333, 0.6667, 0.4238], ["C", 0.8333, 0.1667, 0.4238], ["Si", 1.0, 0.5, 0.3821], ["Si", 0.1667, 0.8333, 0.3821], ["Si", 0.0, 0.0, 0.3821], ["Si", 0.1667, 0.3333, 0.3821], ["Si", 0.3333, 0.6667, 0.3821], ["Si", 0.3333, 0.1667, 0.3821], ["Si", 0.5, 0.5, 0.3821], ["Si", 0.6667, 0.8333, 0.3821], ["Si", 0.5, 1.0, 0.3821], ["Si", 0.6667, 0.3333, 0.3821], ["Si", 0.8333, 0.6667, 0.3821], ["Si", 0.8333, 0.1667, 0.3821], ["C", 0.1667, 0.6667, 0.3682], ["C", 0.3333, 0.0, 0.3682], ["C", 0.1667, 0.1667, 0.3682], ["C", 0.3333, 0.5, 0.3682], ["C", 0.5, 0.8333, 0.3682], ["C", 0.5, 0.3333, 0.3682], ["C", 0.6667, 0.6667, 0.3682], ["C", 0.8333, 0.0, 0.3682], ["C", 0.6667, 0.1667, 0.3682], ["C", 0.8333, 0.5, 0.3682], ["C", 0.0, 0.8333, 0.3682], ["C", 0.0, 0.3333, 0.3682], ["H", 0.1667, 0.6667, 0.3446], ["H", 0.3333, 0.0, 0.3446], ["H", 0.1667, 0.1667, 0.3446], ["H", 0.3333, 0.5, 0.3446], ["H", 0.5, 0.8333, 0.3446], ["H", 0.5, 0.3333, 0.3446], ["H", 0.6667, 0.6667, 0.3446], ["H", 0.8333, 0.0, 0.3446], ["H", 0.6667, 0.1667, 0.3446], ["H", 0.8333, 0.5, 0.3446], ["H", 0.0, 0.8333, 0.3446], ["H", 0.0, 0.3333, 0.3446], ["Si", 0.0016, 0.504, 0.0004], ["Si", 0.1649, 0.8332, 0.9995], ["Si", 0.0009, 0.0044, 0.9997], ["Si", 0.1632, 0.3343, 0.0001], ["Si", 0.3314, 0.6707, 0.9993], ["Si", 0.3309, 0.1713, 0.9988], ["Si", 0.5002, 0.5022, 0.9996], ["Si", 0.6659, 0.8329, 0.9992], ["Si", 0.5024, 0.0051, 0.9993], ["Si", 0.6658, 0.336, 0.0005], ["Si", 0.8312, 0.6678, 0.9998], ["Si", 0.8321, 0.1714, 0.9997], ["C", 0.1663, 0.6687, 0.0146], ["C", 0.3328, 0.0028, 0.0123], ["C", 0.166, 0.1696, 0.0143], ["C", 0.3327, 0.5025, 0.0126], ["C", 0.5001, 0.8362, 0.0128], ["C", 0.4993, 0.3355, 0.0137], ["C", 0.6656, 0.6677, 0.014], ["C", 0.8319, 0.0026, 0.0127], ["C", 0.6665, 0.1701, 0.0142], ["C", 0.8335, 0.5022, 0.0137], ["C", 0.9985, 0.8353, 0.0131], ["C", 0.9985, 0.3358, 0.0141], ["Si", 0.1667, 0.6669, 0.0556], ["Si", 0.3333, 0.0006, 0.0548], ["Si", 0.1667, 0.1672, 0.0555], ["Si", 0.3333, 0.5004, 0.055], ["Si", 0.5, 0.8339, 0.055], ["Si", 0.4998, 0.3337, 0.0553], ["Si", 0.6664, 0.6667, 0.0554], ["Si", 0.833, 0.0004, 0.0549], ["Si", 0.6666, 0.1672, 0.0556], ["Si", 0.8334, 0.5004, 0.0554], ["Si", 0.9997, 0.8336, 0.0551], ["Si", 0.9997, 0.3336, 0.0556], ["C", 0.1667, 0.5, 0.0693], ["C", 0.3333, 0.8333, 0.0693], ["C", 0.1667, 1.0, 0.0693], ["C", 0.3333, 0.3333, 0.0693], ["C", 0.5, 0.6667, 0.0693], ["C", 0.5, 0.1667, 0.0693], ["C", 0.6667, 0.5, 0.0693], ["C", 0.8333, 0.8333, 0.0693], ["C", 0.6667, 1.0, 0.0693], ["C", 0.8333, 0.3333, 0.0693], ["C", 0.0, 0.6667, 0.0693], ["C", 0.0, 0.1667, 0.0693], ["Si", 0.1667, 0.5, 0.111], ["Si", 0.3333, 0.8333, 0.111], ["Si", 0.1667, 1.0, 0.111], ["Si", 0.3333, 0.3333, 0.111], ["Si", 0.5, 0.6667, 0.111], ["Si", 0.5, 0.1667, 0.111], ["Si", 0.6667, 0.5, 0.111], ["Si", 0.8333, 0.8333, 0.111], ["Si", 0.6667, 1.0, 0.111], ["Si", 0.8333, 0.3333, 0.111], ["Si", 0.0, 0.6667, 0.111], ["Si", 0.0, 0.1667, 0.111], ["C", 0.1667, 0.6667, 0.1249], ["C", 0.3333, 0.0, 0.1249], ["C", 0.1667, 0.1667, 0.1249], ["C", 0.3333, 0.5, 0.1249], ["C", 0.5, 0.8333, 0.1249], ["C", 0.5, 0.3333, 0.1249], ["C", 0.6667, 0.6667, 0.1249], ["C", 0.8333, 0.0, 0.1249], ["C", 0.6667, 0.1667, 0.1249], ["C", 0.8333, 0.5, 0.1249], ["C", 0.0, 0.8333, 0.1249], ["C", 0.0, 0.3333, 0.1249], ["Si", 0.1667, 0.6667, 0.1665], ["Si", 0.3333, 0.0, 0.1665], ["Si", 0.1667, 0.1667, 0.1665], ["Si", 0.3333, 0.5, 0.1665], ["Si", 0.5, 0.8333, 0.1665], ["Si", 0.5, 0.3333, 0.1665], ["Si", 0.6667, 0.6667, 0.1665], ["Si", 0.8333, 0.0, 0.1665], ["Si", 0.6667, 0.1667, 0.1665], ["Si", 0.8333, 0.5, 0.1665], ["Si", 0.0, 0.8333, 0.1665], ["Si", 0.0, 0.3333, 0.1665], ["C", 1.0, 0.5, 0.1803], ["C", 0.1667, 0.8333, 0.1803], ["C", 0.0, 0.0, 0.1803], ["C", 0.1667, 0.3333, 0.1803], ["C", 0.3333, 0.6667, 0.1803], ["C", 0.3333, 0.1667, 0.1803], ["C", 0.5, 0.5, 0.1803], ["C", 0.6667, 0.8333, 0.1803], ["C", 0.5, 1.0, 0.1803], ["C", 0.6667, 0.3333, 0.1803], ["C", 0.8333, 0.6667, 0.1803], ["C", 0.8333, 0.1667, 0.1803], ["Si", 1.0, 0.5, 0.222], ["Si", 0.1667, 0.8333, 0.222], ["Si", 0.0, 0.0, 0.222], ["Si", 0.1667, 0.3333, 0.222], ["Si", 0.3333, 0.6667, 0.222], ["Si", 0.3333, 0.1667, 0.222], ["Si", 0.5, 0.5, 0.222], ["Si", 0.6667, 0.8333, 0.222], ["Si", 0.5, 1.0, 0.222], ["Si", 0.6667, 0.3333, 0.222], ["Si", 0.8333, 0.6667, 0.222], ["Si", 0.8333, 0.1667, 0.222], ["C", 0.1667, 0.6667, 0.2359], ["C", 0.3333, 0.0, 0.2359], ["C", 0.1667, 0.1667, 0.2359], ["C", 0.3333, 0.5, 0.2359], ["C", 0.5, 0.8333, 0.2359], ["C", 0.5, 0.3333, 0.2359], ["C", 0.6667, 0.6667, 0.2359], ["C", 0.8333, 0.0, 0.2359], ["C", 0.6667, 0.1667, 0.2359], ["C", 0.8333, 0.5, 0.2359], ["C", 0.0, 0.8333, 0.2359], ["C", 0.0, 0.3333, 0.2359], ["H", 0.1667, 0.6667, 0.2595], ["H", 0.3333, 0.0, 0.2595], ["H", 0.1667, 0.1667, 0.2595], ["H", 0.3333, 0.5, 0.2595], ["H", 0.5, 0.8333, 0.2595], ["H", 0.5, 0.3333, 0.2595], ["H", 0.6667, 0.6667, 0.2595], ["H", 0.8333, 0.0, 0.2595], ["H", 0.6667, 0.1667, 0.2595], ["H", 0.8333, 0.5, 0.2595], ["H", 0.0, 0.8333, 0.2595], ["H", 0.0, 0.3333, 0.2595], ["O", 0.0077, 0.5091, 0.9637], ["O", 0.9697, 0.663, 0.6864], ["O", 0.6639, 0.8147, 0.9634], ["N", 0.3347, 0.3483, 0.6905], ["O", 0.8061, 0.1948, 0.8295], ["O", 0.0285, 0.9368, 0.8096], ["O", 0.3195, 0.678, 0.9635], ["Ti", 0.7231, 0.9287, 0.8831], ["Ta", 0.3285, 0.5285, 0.8892], ["O", 0.6796, 0.3657, 0.6389], ["Ti", 0.9737, 0.2107, 0.8453], ["O", 0.1671, 0.5029, 0.6807], ["Ta", 0.0106, 0.8386, 0.6686], ["O", 0.0139, 0.0191, 0.964], ["O", 0.9847, 0.6569, 0.9177], ["N", 0.6625, 0.5106, 0.9178], ["O", 0.8589, 0.8412, 0.6896], ["N", 0.4353, 0.642, 0.6934], ["O", 0.0469, 0.4242, 0.7316], ["O", 0.849, 0.6711, 0.64], ["O", 0.327, 0.8867, 0.8401], ["Ta", 0.2327, 0.568, 0.7217], ["O", 0.6503, 0.4918, 0.6921], ["Ti", 0.9241, 0.2174, 0.7312], ["N", 0.3288, 0.1944, 0.9615], ["O", 0.834, 0.3438, 0.9207], ["O", 0.3859, 0.0002, 0.7409], ["O", 0.2536, 0.8164, 0.9091], ["Ta", 0.6628, 0.0145, 0.8111], ["O", 0.8446, 0.3612, 0.6866], ["Ta", 0.796, 0.495, 0.6697], ["N", 0.4968, 0.674, 0.9076], ["O", 0.7371, 0.1867, 0.7317], ["O", 0.8288, 0.1891, 0.9634], ["O", 0.8971, 0.0486, 0.8664], ["O", 0.1629, 0.327, 0.6407], ["O", 0.601, 0.1212, 0.7829], ["Ta", 0.6595, 0.1596, 0.9344], ["O", 0.6432, 0.8426, 0.6405], ["Ta", 0.2106, 0.8732, 0.7639], ["Ta", 0.3046, 0.718, 0.8198], ["N", 0.3301, 0.1636, 0.6435], ["O", 0.8553, 0.1861, 0.6391], ["O", 0.0553, 0.8969, 0.7544], ["O", 0.5274, 0.2038, 0.916], ["O", 0.6258, 0.9124, 0.8484], ["O", 0.085, 0.2033, 0.8151], ["O", 0.3118, 0.6363, 0.8567], ["O", 0.8175, 0.6548, 0.9637], ["O", 0.4837, 0.5052, 0.6391], ["O", 0.4926, 0.0007, 0.6408], ["Ta", 0.5608, 0.1698, 0.7449], ["O", 0.4236, 0.456, 0.8627], ["O", 0.2275, 0.7208, 0.7398], ["O", 0.1771, 0.0056, 0.6882], ["Ta", 0.3755, 0.0473, 0.6709], ["O", 0.7892, 0.8233, 0.9052], ["Ta", 0.0071, 0.0397, 0.7778], ["Ti", 0.0111, 0.3436, 0.9362], ["O", 0.6492, 0.9226, 0.6993], ["O", 0.5281, 0.0275, 0.9634], ["O", 0.1643, 0.5081, 0.9156], ["O", 0.999, 0.2378, 0.7685], ["O", 0.5092, 0.5042, 0.963], ["O", 0.017, 0.2058, 0.917], ["O", 0.2796, 0.1394, 0.8483], ["Ti", 0.3456, 0.5036, 0.6642], ["O", 0.1373, 0.0205, 0.9113], ["O", 0.1603, 0.815, 0.9639], ["O", 0.3602, 0.3824, 0.8047], ["N", 0.3325, 0.4818, 0.7446], ["O", 0.475, 0.8258, 0.7989], ["Ti", 0.1416, 0.1497, 0.9372], ["O", 0.2092, 0.527, 0.799], ["O", 0.0088, 0.9907, 0.6408], ["O", 0.1599, 0.8441, 0.6404], ["Ta", 0.497, 0.4718, 0.7217], ["O", 0.9802, 0.4873, 0.6391], ["Ti", 0.7505, 0.8512, 0.7184], ["Ta", 0.4709, 0.3347, 0.9343], ["O", 0.1419, 0.3249, 0.9642], ["O", 0.3532, 0.6721, 0.6393], ["Ta", 0.1983, 0.9581, 0.8309], ["O", 0.0714, 0.8321, 0.8617], ["Ta", 0.5011, 0.823, 0.6709], ["Ti", 0.8182, 0.5151, 0.9358], ["O", 0.6763, 0.0376, 0.9072], ["O", 0.3231, 0.3427, 0.9137], ["Ta", 0.9817, 0.3266, 0.6673], ["O", 0.881, 0.0049, 0.7406], ["O", 0.2977, 0.0209, 0.7923], ["O", 0.1579, 0.7462, 0.7978], ["O", 0.664, 0.3381, 0.9636], ["Ta", 0.6494, 0.6856, 0.9314], ["Ti", 0.1856, 0.1907, 0.6727], ["Ti", 0.2872, 0.313, 0.8418], ["O", 0.64, 0.6655, 0.7334], ["Ta", 0.2178, 0.3726, 0.7791], ["O", 0.358, 0.8631, 0.685], ["Ti", 0.1836, 0.6869, 0.9394], ["Ti", 0.0987, 0.8398, 0.9005], ["N", 0.0136, 0.2029, 0.6931], ["O", 0.7977, 0.9834, 0.7941], ["O", 0.1899, 0.1794, 0.7645], ["O", 0.1473, 0.3465, 0.8628], ["O", 0.5313, 0.339, 0.7436], ["O", 0.5098, 0.1676, 0.6971]]}, "structure_after_r2scan": {"lattice_angstrom": [[9.228, 5.328, 0.0], [-9.228, 5.328, 0.0], [0.0, 0.0, 45.362]], "sites_fractional": [["Si", 0.9983, 0.4983, 0.6037], ["Si", 0.1684, 0.8342, 0.6041], ["Si", 0.0014, 0.9975, 0.6046], ["Si", 0.1667, 0.3299, 0.6029], ["Si", 0.3363, 0.6662, 0.6036], ["Si", 0.334, 0.1655, 0.6057], ["Si", 0.5, 0.499, 0.6035], ["Si", 0.6645, 0.8343, 0.605], ["Si", 0.5003, 0.9999, 0.6038], ["Si", 0.6686, 0.3365, 0.6034], ["Si", 0.8358, 0.6665, 0.6032], ["Si", 0.8362, 0.1673, 0.6037], ["C", 0.1678, 0.6662, 0.5913], ["C", 0.3346, 0.0002, 0.5904], ["C", 0.1671, 0.1646, 0.5906], ["C", 0.3325, 0.4982, 0.5898], ["C", 0.5002, 0.8341, 0.5899], ["C", 0.4999, 0.3323, 0.5905], ["C", 0.668, 0.668, 0.5912], ["C", 0.8341, 0.9987, 0.5912], ["C", 0.668, 0.1673, 0.591], ["C", 0.8346, 0.5009, 0.5893], ["C", 0.0012, 0.8328, 0.5899], ["C", 0.0021, 0.3336, 0.5898], ["Si", 0.1669, 0.6666, 0.549], ["Si", 0.3335, 0.0001, 0.5488], ["Si", 0.1668, 0.166, 0.5488], ["Si", 0.3328, 0.4994, 0.5484], ["Si", 0.4999, 0.8335, 0.5485], ["Si", 0.4995, 0.3327, 0.5488], ["Si", 0.667, 0.6671, 0.549], ["Si", 0.8334, 0.9994, 0.5491], ["Si", 0.6667, 0.1666, 0.5489], ["Si", 0.8335, 0.5003, 0.5482], ["Si", 0.0002, 0.8333, 0.5485], ["Si", 0.0006, 0.3335, 0.5484], ["C", 0.1667, 0.5, 0.5349], ["C", 0.3333, 0.8333, 0.5349], ["C", 0.1667, 1.0, 0.5349], ["C", 0.3333, 0.3333, 0.5349], ["C", 0.5, 0.6667, 0.5349], ["C", 0.5, 0.1667, 0.5349], ["C", 0.6667, 0.5, 0.5349], ["C", 0.8333, 0.8333, 0.5349], ["C", 0.6667, 1.0, 0.5349], ["C", 0.8333, 0.3333, 0.5349], ["C", 0.0, 0.6667, 0.5349], ["C", 0.0, 0.1667, 0.5349], ["Si", 0.1667, 0.5, 0.4931], ["Si", 0.3333, 0.8333, 0.4931], ["Si", 0.1667, 1.0, 0.4931], ["Si", 0.3333, 0.3333, 0.4931], ["Si", 0.5, 0.6667, 0.4931], ["Si", 0.5, 0.1667, 0.4931], ["Si", 0.6667, 0.5, 0.4931], ["Si", 0.8333, 0.8333, 0.4931], ["Si", 0.6667, 1.0, 0.4931], ["Si", 0.8333, 0.3333, 0.4931], ["Si", 0.0, 0.6667, 0.4931], ["Si", 0.0, 0.1667, 0.4931], ["C", 0.1667, 0.6667, 0.4792], ["C", 0.3333, 0.0, 0.4792], ["C", 0.1667, 0.1667, 0.4792], ["C", 0.3333, 0.5, 0.4792], ["C", 0.5, 0.8333, 0.4792], ["C", 0.5, 0.3333, 0.4792], ["C", 0.6667, 0.6667, 0.4792], ["C", 0.8333, 0.0, 0.4792], ["C", 0.6667, 0.1667, 0.4792], ["C", 0.8333, 0.5, 0.4792], ["C", 0.0, 0.8333, 0.4792], ["C", 0.0, 0.3333, 0.4792], ["Si", 0.1667, 0.6667, 0.4376], ["Si", 0.3333, 0.0, 0.4376], ["Si", 0.1667, 0.1667, 0.4376], ["Si", 0.3333, 0.5, 0.4376], ["Si", 0.5, 0.8333, 0.4376], ["Si", 0.5, 0.3333, 0.4376], ["Si", 0.6667, 0.6667, 0.4376], ["Si", 0.8333, 0.0, 0.4376], ["Si", 0.6667, 0.1667, 0.4376], ["Si", 0.8333, 0.5, 0.4376], ["Si", 0.0, 0.8333, 0.4376], ["Si", 0.0, 0.3333, 0.4376], ["C", 1.0, 0.5, 0.4238], ["C", 0.1667, 0.8333, 0.4238], ["C", 0.0, 0.0, 0.4238], ["C", 0.1667, 0.3333, 0.4238], ["C", 0.3333, 0.6667, 0.4238], ["C", 0.3333, 0.1667, 0.4238], ["C", 0.5, 0.5, 0.4238], ["C", 0.6667, 0.8333, 0.4238], ["C", 0.5, 1.0, 0.4238], ["C", 0.6667, 0.3333, 0.4238], ["C", 0.8333, 0.6667, 0.4238], ["C", 0.8333, 0.1667, 0.4238], ["Si", 1.0, 0.5, 0.3821], ["Si", 0.1667, 0.8333, 0.3821], ["Si", 0.0, 0.0, 0.3821], ["Si", 0.1667, 0.3333, 0.3821], ["Si", 0.3333, 0.6667, 0.3821], ["Si", 0.3333, 0.1667, 0.3821], ["Si", 0.5, 0.5, 0.3821], ["Si", 0.6667, 0.8333, 0.3821], ["Si", 0.5, 1.0, 0.3821], ["Si", 0.6667, 0.3333, 0.3821], ["Si", 0.8333, 0.6667, 0.3821], ["Si", 0.8333, 0.1667, 0.3821], ["C", 0.1667, 0.6667, 0.3682], ["C", 0.3333, 0.0, 0.3682], ["C", 0.1667, 0.1667, 0.3682], ["C", 0.3333, 0.5, 0.3682], ["C", 0.5, 0.8333, 0.3682], ["C", 0.5, 0.3333, 0.3682], ["C", 0.6667, 0.6667, 0.3682], ["C", 0.8333, 0.0, 0.3682], ["C", 0.6667, 0.1667, 0.3682], ["C", 0.8333, 0.5, 0.3682], ["C", 0.0, 0.8333, 0.3682], ["C", 0.0, 0.3333, 0.3682], ["H", 0.1667, 0.6667, 0.3446], ["H", 0.3333, 0.0, 0.3446], ["H", 0.1667, 0.1667, 0.3446], ["H", 0.3333, 0.5, 0.3446], ["H", 0.5, 0.8333, 0.3446], ["H", 0.5, 0.3333, 0.3446], ["H", 0.6667, 0.6667, 0.3446], ["H", 0.8333, 0.0, 0.3446], ["H", 0.6667, 0.1667, 0.3446], ["H", 0.8333, 0.5, 0.3446], ["H", 0.0, 0.8333, 0.3446], ["H", 0.0, 0.3333, 0.3446], ["Si", 0.0012, 0.5012, 0.0008], ["Si", 0.1648, 0.83, 0.9998], ["Si", 0.0007, 0.0013, 0.0002], ["Si", 0.162, 0.3309, 0.0005], ["Si", 0.331, 0.6673, 0.0001], ["Si", 0.3302, 0.168, 0.9994], ["Si", 0.4995, 0.499, 0.0002], ["Si", 0.6652, 0.8297, 0.9996], ["Si", 0.5021, 0.0023, 0.9996], ["Si", 0.6652, 0.3333, 0.0008], ["Si", 0.8309, 0.6654, 0.0001], ["Si", 0.8313, 0.1686, 0.0002], ["C", 0.1659, 0.6661, 0.0149], ["C", 0.3325, 1.0, 0.0124], ["C", 0.1653, 0.167, 0.0146], ["C", 0.332, 0.4994, 0.0128], ["C", 0.4999, 0.8338, 0.013], ["C", 0.4989, 0.333, 0.014], ["C", 0.6652, 0.6651, 0.0143], ["C", 0.8314, 0.9999, 0.0127], ["C", 0.6659, 0.1677, 0.0144], ["C", 0.8331, 0.4998, 0.0137], ["C", 0.9986, 0.8327, 0.0132], ["C", 0.9979, 0.3334, 0.0143], ["Si", 0.1665, 0.6664, 0.0558], ["Si", 0.3331, 1.0, 0.0548], ["Si", 0.1666, 0.1667, 0.0556], ["Si", 0.333, 0.4997, 0.0551], ["Si", 0.4999, 0.8334, 0.0551], ["Si", 0.4996, 0.3331, 0.0555], ["Si", 0.6664, 0.6663, 0.0555], ["Si", 0.8328, 0.9999, 0.055], ["Si", 0.6665, 0.1668, 0.0557], ["Si", 0.8333, 0.4999, 0.0555], ["Si", 0.9997, 0.8331, 0.0552], ["Si", 0.9995, 0.3332, 0.0557], ["C", 0.1667, 0.5, 0.0693], ["C", 0.3333, 0.8333, 0.0693], ["C", 0.1667, 1.0, 0.0693], ["C", 0.3333, 0.3333, 0.0693], ["C", 0.5, 0.6667, 0.0693], ["C", 0.5, 0.1667, 0.0693], ["C", 0.6667, 0.5, 0.0693], ["C", 0.8333, 0.8333, 0.0693], ["C", 0.6667, 1.0, 0.0693], ["C", 0.8333, 0.3333, 0.0693], ["C", 0.0, 0.6667, 0.0693], ["C", 0.0, 0.1667, 0.0693], ["Si", 0.1667, 0.5, 0.111], ["Si", 0.3333, 0.8333, 0.111], ["Si", 0.1667, 1.0, 0.111], ["Si", 0.3333, 0.3333, 0.111], ["Si", 0.5, 0.6667, 0.111], ["Si", 0.5, 0.1667, 0.111], ["Si", 0.6667, 0.5, 0.111], ["Si", 0.8333, 0.8333, 0.111], ["Si", 0.6667, 1.0, 0.111], ["Si", 0.8333, 0.3333, 0.111], ["Si", 0.0, 0.6667, 0.111], ["Si", 0.0, 0.1667, 0.111], ["C", 0.1667, 0.6667, 0.1249], ["C", 0.3333, 0.0, 0.1249], ["C", 0.1667, 0.1667, 0.1249], ["C", 0.3333, 0.5, 0.1249], ["C", 0.5, 0.8333, 0.1249], ["C", 0.5, 0.3333, 0.1249], ["C", 0.6667, 0.6667, 0.1249], ["C", 0.8333, 0.0, 0.1249], ["C", 0.6667, 0.1667, 0.1249], ["C", 0.8333, 0.5, 0.1249], ["C", 0.0, 0.8333, 0.1249], ["C", 0.0, 0.3333, 0.1249], ["Si", 0.1667, 0.6667, 0.1665], ["Si", 0.3333, 0.0, 0.1665], ["Si", 0.1667, 0.1667, 0.1665], ["Si", 0.3333, 0.5, 0.1665], ["Si", 0.5, 0.8333, 0.1665], ["Si", 0.5, 0.3333, 0.1665], ["Si", 0.6667, 0.6667, 0.1665], ["Si", 0.8333, 0.0, 0.1665], ["Si", 0.6667, 0.1667, 0.1665], ["Si", 0.8333, 0.5, 0.1665], ["Si", 0.0, 0.8333, 0.1665], ["Si", 0.0, 0.3333, 0.1665], ["C", 1.0, 0.5, 0.1803], ["C", 0.1667, 0.8333, 0.1803], ["C", 0.0, 0.0, 0.1803], ["C", 0.1667, 0.3333, 0.1803], ["C", 0.3333, 0.6667, 0.1803], ["C", 0.3333, 0.1667, 0.1803], ["C", 0.5, 0.5, 0.1803], ["C", 0.6667, 0.8333, 0.1803], ["C", 0.5, 1.0, 0.1803], ["C", 0.6667, 0.3333, 0.1803], ["C", 0.8333, 0.6667, 0.1803], ["C", 0.8333, 0.1667, 0.1803], ["Si", 1.0, 0.5, 0.222], ["Si", 0.1667, 0.8333, 0.222], ["Si", 0.0, 0.0, 0.222], ["Si", 0.1667, 0.3333, 0.222], ["Si", 0.3333, 0.6667, 0.222], ["Si", 0.3333, 0.1667, 0.222], ["Si", 0.5, 0.5, 0.222], ["Si", 0.6667, 0.8333, 0.222], ["Si", 0.5, 1.0, 0.222], ["Si", 0.6667, 0.3333, 0.222], ["Si", 0.8333, 0.6667, 0.222], ["Si", 0.8333, 0.1667, 0.222], ["C", 0.1667, 0.6667, 0.2359], ["C", 0.3333, 0.0, 0.2359], ["C", 0.1667, 0.1667, 0.2359], ["C", 0.3333, 0.5, 0.2359], ["C", 0.5, 0.8333, 0.2359], ["C", 0.5, 0.3333, 0.2359], ["C", 0.6667, 0.6667, 0.2359], ["C", 0.8333, 0.0, 0.2359], ["C", 0.6667, 0.1667, 0.2359], ["C", 0.8333, 0.5, 0.2359], ["C", 0.0, 0.8333, 0.2359], ["C", 0.0, 0.3333, 0.2359], ["H", 0.1667, 0.6667, 0.2595], ["H", 0.3333, 0.0, 0.2595], ["H", 0.1667, 0.1667, 0.2595], ["H", 0.3333, 0.5, 0.2595], ["H", 0.5, 0.8333, 0.2595], ["H", 0.5, 0.3333, 0.2595], ["H", 0.6667, 0.6667, 0.2595], ["H", 0.8333, 0.0, 0.2595], ["H", 0.6667, 0.1667, 0.2595], ["H", 0.8333, 0.5, 0.2595], ["H", 0.0, 0.8333, 0.2595], ["H", 0.0, 0.3333, 0.2595], ["O", 0.0073, 0.5047, 0.964], ["O", 0.9751, 0.6592, 0.6863], ["O", 0.6618, 0.8093, 0.9638], ["N", 0.3371, 0.3375, 0.6907], ["O", 0.8079, 0.1823, 0.8302], ["O", 0.0352, 0.9227, 0.8095], ["O", 0.3183, 0.6706, 0.9642], ["Ti", 0.7386, 0.9372, 0.8827], ["Ta", 0.3192, 0.508, 0.89], ["O", 0.681, 0.3582, 0.6392], ["Ti", 0.98, 0.199, 0.8435], ["O", 0.1702, 0.4911, 0.6813], ["Ta", 0.0118, 0.8317, 0.668], ["O", 0.0145, 0.013, 0.9645], ["O", 0.9869, 0.654, 0.918], ["N", 0.6625, 0.5045, 0.9186], ["O", 0.8623, 0.8362, 0.6893], ["N", 0.4401, 0.6321, 0.6933], ["O", 0.0572, 0.4098, 0.7329], ["O", 0.8523, 0.6668, 0.64], ["O", 0.3352, 0.8736, 0.8402], ["Ta", 0.2413, 0.5552, 0.7218], ["O", 0.6581, 0.4849, 0.6918], ["Ti", 0.9297, 0.2033, 0.7312], ["N", 0.3289, 0.1903, 0.962], ["O", 0.833, 0.3394, 0.9213], ["O", 0.3955, 0.9846, 0.7412], ["O", 0.2592, 0.8076, 0.9099], ["Ta", 0.6696, 0.0031, 0.8111], ["O", 0.8513, 0.3574, 0.6876], ["Ta", 0.8032, 0.4888, 0.6691], ["N", 0.4772, 0.6435, 0.9118], ["O", 0.743, 0.1749, 0.7317], ["O", 0.8276, 0.1858, 0.9638], ["O", 0.9155, 0.0426, 0.8657], ["O", 0.1646, 0.3222, 0.6407], ["O", 0.6085, 0.1096, 0.7827], ["Ta", 0.6582, 0.1548, 0.9347], ["O", 0.646, 0.8378, 0.6408], ["Ta", 0.2186, 0.859, 0.764], ["Ta", 0.3128, 0.7048, 0.8202], ["N", 0.331, 0.1572, 0.6435], ["O", 0.8549, 0.1799, 0.6394], ["O", 0.0628, 0.8827, 0.7543], ["O", 0.524, 0.1969, 0.9165], ["O", 0.6329, 0.904, 0.8489], ["O", 0.0943, 0.188, 0.8147], ["O", 0.3158, 0.6221, 0.8571], ["O", 0.8172, 0.651, 0.964], ["O", 0.4881, 0.4992, 0.6392], ["O", 0.4947, 0.9949, 0.6406], ["Ta", 0.5669, 0.1581, 0.7448], ["O", 0.4222, 0.4369, 0.8644], ["O", 0.2361, 0.706, 0.7405], ["O", 0.1805, 0.9982, 0.6879], ["Ta", 0.3772, 0.0374, 0.6705], ["O", 0.7742, 0.8147, 0.9048], ["Ta", 0.0149, 0.0252, 0.7773], ["Ti", 0.0066, 0.3327, 0.9367], ["O", 0.6473, 0.9104, 0.7002], ["O", 0.528, 0.0226, 0.9637], ["O", 0.1578, 0.4957, 0.9157], ["O", 0.0049, 0.2214, 0.7688], ["O", 0.5086, 0.4976, 0.9636], ["O", 0.0103, 0.192, 0.9178], ["O", 0.2851, 0.1232, 0.8485], ["Ti", 0.3494, 0.4942, 0.6638], ["O", 0.1375, 0.008, 0.9122], ["O", 0.1611, 0.8087, 0.9642], ["O", 0.3655, 0.3686, 0.8047], ["N", 0.3421, 0.4706, 0.7448], ["O", 0.4843, 0.8108, 0.7996], ["Ti", 0.1392, 0.1397, 0.9372], ["O", 0.2137, 0.5104, 0.7997], ["O", 0.0115, 0.9874, 0.6409], ["O", 0.1649, 0.8412, 0.6404], ["Ta", 0.5027, 0.4599, 0.7213], ["O", 0.981, 0.4828, 0.6395], ["Ti", 0.751, 0.8383, 0.7184], ["Ta", 0.4679, 0.3277, 0.9345], ["O", 0.1384, 0.3175, 0.9645], ["O", 0.3538, 0.6635, 0.6398], ["Ta", 0.2033, 0.9423, 0.8308], ["O", 0.078, 0.8178, 0.8613], ["Ta", 0.5032, 0.8145, 0.6708], ["Ti", 0.8191, 0.511, 0.9363], ["O", 0.6819, 0.037, 0.9074], ["O", 0.3123, 0.3266, 0.9146], ["Ta", 0.9844, 0.3193, 0.6673], ["O", 0.8841, 0.9894, 0.7407], ["O", 0.3067, 0.0063, 0.7923], ["O", 0.1651, 0.7328, 0.7981], ["O", 0.6635, 0.3337, 0.9639], ["Ta", 0.6442, 0.6769, 0.9325], ["Ti", 0.1901, 0.181, 0.6719], ["Ti", 0.2934, 0.2983, 0.8417], ["O", 0.6444, 0.6538, 0.7335], ["Ta", 0.2236, 0.3595, 0.779], ["O", 0.3595, 0.8541, 0.6847], ["Ti", 0.1838, 0.6785, 0.9404], ["Ti", 0.1075, 0.8317, 0.9004], ["N", 0.0136, 0.1928, 0.693], ["O", 0.8066, 0.972, 0.7951], ["O", 0.1976, 0.1652, 0.7646], ["O", 0.149, 0.3305, 0.8624], ["O", 0.5375, 0.328, 0.7435], ["O", 0.5102, 0.1548, 0.6972]]}, "definitions": "The barrier for holes is the channel's valence edge less the insulator's, and that for electrons is the insulator's conduction edge less the channel's. By our own rule, the glass's valence edge passes over one filled level for every 20 anions, which in oxides usually puts it 0.2 to 0.7 eV under the highest, and with nitrogen can put it further. Its conduction edge passes over up to as many empty levels that are spread over fewer than ten atoms.", "notes_on_the_results": {"known_limit": "Against 12 measured cases on GaN and SiC, ten of this method's conduction edges were within about 0.8 eV, as often high as low. MgO's was about 3 eV too low, and that of an oxide of Al and Ti 1.5 eV too high. So a change in the barrier for electrons between insulators was no better than predicting none. "}, "run_times": ["r²SCAN and HSE06 on the channel's crystal (8 atoms): 8 s on 16 vCPUs (Intel Xeon).", "melt, quench and vibrations of the glass with PET-MAD, 6 runs (102 atoms): 903 to 2,174 s each on 4 vCPUs (AMD EPYC, Intel Xeon).", "r²SCAN relaxation of the glass in the DFT code, 6 runs (102 atoms): 172 to 841 s each on 16 vCPUs (AMD EPYC, Intel Xeon).", "levels of the glass in the DFT code, once with HSE06 and twice with dielectric-dependent PBE0, 6 runs (102 atoms): 287 to 978 s each on 16 vCPUs (AMD EPYC, Intel Xeon).", "melt and quench of the insulator on the channel with PET-MAD, 10 runs (275 atoms): 921 to 2,234 s each on 16 vCPUs (AMD EPYC, Intel Xeon).", "r²SCAN relaxation of the stack in the DFT code, 10 runs (371 atoms): 203 to 427 s each on 16 vCPUs (AMD EPYC, Intel Xeon)."]}